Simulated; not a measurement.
{"formula": "La2AgZn4Ga3", "space_group": "P-4m2", "property": "optical response and colour of a metal", "method": {"name": "r²SCAN", "program": "dft", "known_error": "In our tests on 21 metals, its reflectance near 633 nm missed the measured one by 4 percentage points in the median, but by 19 to 28 in copper, TiN and AuAl₂, and in an earlier test by 38 in VN."}, "notes": ["The spectrum is that of independent particles, without local fields or spin–orbit coupling. The free electrons' damping isn't calculated, but taken as 0.1 eV. The transitions between bands are smeared by 0.1 eV, and their lifetimes, which would smooth peaks and dips, are left out.", "A reflectance is a flat surface's at normal incidence, and the colour is that of its mirror reflection in daylight. They and ε are means over polarisations. The film is free-standing and has that mean ε, and the sunlight is AM1.5G. The sphere is far smaller than the wavelength, and a value for a range is a mean over photon energy.", "r²SCAN misplaces the f levels of La, so the transitions from or to them are unreliable.", "The lowest plasmon is taken as the first energy at which ε₁ rises through zero with an ε₂ under 2, or under 5 if that zero is sharp. The strongest peak of energy loss can lie far higher. Over 8 eV ε₁ often grazes zero, so the plasmon can be many eV wide, and another zero could have counted. Its energy hasn't been tested against measurement."], "structure": {"cell": {"a": 4.335, "c": 10.551}, "sites": [["La", "2g", 0, 0.5, 0.2563], ["Ag", "1a", 0, 0, 0], ["Zn", "1c", 0.5, 0.5, 0.5], ["Zn", "1d", 0, 0, 0.5], ["Zn", "2g", 0, 0.5, 0.8662], ["Ga", "1b", 0.5, 0.5, 0], ["Ga", "2g", 0, 0.5, 0.6319]], "relaxed_in": "r²SCAN", "starting_structure": "a calculated one from the Alexandria database"}, "values": {"unscreened_plasma_energy_of_free_electrons_eV": 4.53, "least_unscreened_plasma_energy_over_polarisations_eV": 4.2, "polarisation_of_plasmon_and_onset": "across c", "lowest_plasmon_eV": 12.93, "interband_onset_eV": null, "reflectance_percent": {"450 nm": 53, "550 nm": 56, "633 nm": 54, "650 nm": 54}, "permittivity_at_633_nm": {"ε1": 0.17, "ε2": 20}, "interband_ε2": {"0.5 eV": 71, "0.75 eV": 37, "1 eV": 29, "1.25 eV": 23, "1.5 eV": 21, "2 eV": 21, "3 eV": 12, "5 eV": 8.1}, "colour_CIELAB": {"L*": 79, "a*": -2, "b*": 2, "C*": 3}, "sunlight_absorbed_by_an_opaque_piece_percent": 40, "daylight_through_a_10_nm_film_percent": 22, "width_of_hyperbolic_range_eV": 0.0, "absorption_of_a_small_sphere_in_water_um2_per_um3": {"400 to 700 nm": 16, "700 to 1350 nm": 5.8}, "mean_interband_ε2_from_800_to_2500_nm": 33}, "ground_state": {"method": "r²SCAN", "program": "dft", "energy_above_hull_meV_per_atom": 18, "magnetic_order": "none"}, "notes_on_the_results": {"notes": ["The free electrons' plasma energy is 4.53 eV (4.7 across c and 4.2 along c). The plasmon is given for light polarised across c, where the crystal conducts best. That polarisation's ε₁ first rises through zero at 1.43 eV, but with an ε₂ of 24 that is too damped to count as a plasmon. The lowest zero that is sharp, or has little loss, is the plasmon at 12.93 eV.", "For light polarised across c, the ε₂ of the transitions between bands is already over 1 at 0.3 eV, the lowest energy that is looked at, so no onset is given. A clear window, in which it stays under 1 just above the plasmon, is looked for only where the plasmon lies under 5 eV.", "At 633 nm, by axis, ε is 1.2 + 23i across c and −1.9 + 15i along c. Depending on the polarisation, it reflects 55% across c and 52% along c, a contrast of 3 points.", "The absorption of a small sphere of it in water has no strong, clear peak between 0.5 and 5 eV, but rises to 65 μm² per μm³ by 5 eV. The sphere's plasmon needs ε₁ near −3.5 and a small ε₂.", "From 1.44 eV to 2.04 eV, ε₁ is negative for one polarisation and positive for another. But to count as hyperbolic it has to be larger in size than ε₂ in both, and no such range is 0.05 eV wide. Within that stretch it comes nearest at 1.64 eV, where ε is 2.5 + 24i across c and −6.6 + 18i along c."]}, "run_times": {"this_property": ["r²SCAN single point with independent-particle optics (10 atoms, 294 k-points, 147-point k-mesh for the optics, 148 bands, k·p interpolation between the k-points): 2.1 min on 4 vCPUs (AMD EPYC)."]}}